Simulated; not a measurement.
{"property": "binding energies and charge levels of a defect pair", "host": "bixbyite In₂O₃", "formula": "In2O3", "space_group": "Ia-3", "defect": "C on a site of O next to C on a site of O", "symbol": "C_O–C_O", "method": "The defects' values and the gaps are calculated by DFT, and not measured. The main ones are the hybrid HSE06's, with PBE0's and r²SCAN's beside them where those were obtained. The program is the DFT code, a plane-wave PAW code, at 420 eV, with one mean-value k-point in each supercell. In every functional the cell is held at r²SCAN's lattice, and the host's sites and the distances between them are r²SCAN's. At each charge r²SCAN relaxed many starts in the small cell (sites, bonds made or broken, spins and random moves), and the best of those in the main cell. HSE06 then relaxed the best few at the charges that might be stable, with further starts where a carrier might settle on one atom. PBE0, whose gap is wider, relaxed HSE06's lowest states again. Charged cells have Kumagai and Oba's correction (Phys. Rev. B 89, 195205), by our own code, with the static permittivity. Band edges are the perfect crystal's in the same functional, a hybrid's from a coarse mesh plus r²SCAN's change to a fine one, and they aren't shifted to the measured gap. As a check of the size, r²SCAN's lowest structures were relaxed again in the large cell. There is no spin–orbit coupling, dispersion term or vibrational energy. Each run's spin is collinear and fixed. Open shells with no net spin were tried only on dangling bonds in a covalent crystal, or where some moments had turned over by themselves. Holes on separate anions were mostly tried only with parallel spins, so their net spin is undecided.", "known_error": "Against 60 measured levels of pairs, most of them in Si and none a deep one in an oxide, this method's HSE06 missed by 0.09 eV on average and by at most 0.42, so close levels or spins may be in the wrong order, and 14 of the 60 came out metastable or at or beyond a band's edge. Against 18 measured binding energies HSE06 missed by 0.21 eV on average and by at most 0.74, nearly always binding too strongly. Other functionals' values weren't checked against measurements. Levels in wide-gap oxides and nitrides are probably less sure, since they move with the share of exact exchange. The large cell moved about 95% of r²SCAN's levels and bindings by 0.09 eV or less, though it tends to move a layered host's further. Searching 61 defects again, with three times the random moves, found a lower state in HSE06 for 5 of them, by 0.2 to 0.5 eV, and at 7 of 183 stable charges.", "definitions": "The two parts are nearest neighbours of their kinds of site, and an interstitial lies beside its partner or on an atom beside it. A binding energy is the separate parts' energy less the pair's, so it's positive where they attract. At a fixed charge the parts share it in the cheapest way that their counted states allow, which may leave a hole (h⁺) or an electron (e⁻) to the crystal. At a given Fermi level each has its own stable charge, and electrons come and go at that level. A neutral defect is the lowest of its neutral state and its charged ones with their carriers given to the crystal, at the band's edge or self-trapped. Each charge has the lowest sites, shape and spin that were found for it, so a level may join states on unlike sites. Levels are thermodynamic. Stable charges, structures and unlabelled values are HSE06's. A level at or just beyond an edge is of a localised state, and may lie inside the real gap, above all where HSE06's is too narrow. Another functional's values are for the same charges, from its own valence band, and may lie outside its own gap. They're left out where no such state was obtained in it, or its lowest isn't counted. A state isn't counted if a carrier has over 30% of its weight spread on the far half of the atoms, so shallow, hydrogen-like levels are missing, and such a donor or acceptor shows as charged across the gap. Nor is one in which the host breaks down at an extreme charge, by joining its anions with more holes than the parts bring or by further atoms leaving their sites, though most that have a milder charge's shape do count, as do most pairs with v_O at +2. Such states weren't searched in full. A state's energy is its cell's less the perfect cell's, with its electrons exchanged at the valence band's top and no reservoir for its atoms. Its nearest atoms are in Å from its middle. An atom's moment is the spin in its share of the cell, which can be a neighbour's dangling bond's. A small v is a vacancy.", "notes_with_values_in_HSE06_unless_they_name_another_method": ["Some of these results are doubtful; see the notes after them."], "band_gap_eV": {"HSE06": 2.6, "PBE0": 3.3, "r2SCAN": 1.66}, "binding_energies": {"at_fixed_charge": [{"reaction": "C_O(+4) + C_O(+4) → C_O–C_O(+8)", "doubt": "Undecided, since in HSE06 it would move by -0.5 eV with the rearranged states that aren't counted.", "binding_eV": {"HSE06": -4.22, "PBE0": -4.24}}, {"reaction": "C_O(+2) + C_O(+4) → C_O–C_O(+6)", "binding_eV": {"HSE06": -0.44, "PBE0": -0.43, "r2SCAN": -0.52}}, {"reaction": "C_O(+2) + C_O(+2) → C_O–C_O(+4)", "binding_eV": {"HSE06": 3.06, "PBE0": 3.09, "r2SCAN": 3.2}}, {"reaction": "C_O(+2) + C_O(+2) + 2 e⁻ → C_O–C_O(+2)", "binding_eV": {"HSE06": 5.18}}], "by_fermi_level_in_HSE06": [{"fermi_level": "the host's own trapped hole's", "reaction": "C_O(+6) + C_O(+6) + 4 e⁻ → C_O–C_O(+8)", "doubt": "Undecided, since in HSE06 it would move by +0.7 eV with the rearranged states that aren't counted.", "binding_eV": {"HSE06": -9.14}}, {"fermi_level": "mid-gap", "reaction": "C_O(+6) + C_O(+6) + 8 e⁻ → C_O–C_O(+4)", "binding_eV": {"HSE06": -0.85}}, {"fermi_level": "the conduction band's bottom", "reaction": "C_O(+2) + C_O(+2) + 2 e⁻ → C_O–C_O(+2)", "binding_eV": {"HSE06": 5.18}}], "between_neutral_defects_in_HSE06": {"binding_eV": {"HSE06": 5.18}, "with_their_carriers_in_the_crystal": ["C_O–C_O(+2)", "C_O(+2)"]}}, "stable_charges_in_HSE06": [8, 6, 4, 2], "charge_transition_levels": [{"transition": "(+8/+6)", "above_valence_band_eV": {"HSE06": 0.35, "PBE0": 0.73}, "below_conduction_band_in_HSE06_eV": 2.25}, {"transition": "(+6/+4)", "above_valence_band_eV": {"HSE06": 0.49, "PBE0": 0.87, "r2SCAN": -0.41, "r2SCAN_in_the_large_cell": -0.27}, "below_conduction_band_in_HSE06_eV": 2.12}, {"transition": "(+4/+2)", "above_valence_band_eV": {"HSE06": 1.54, "PBE0": 1.92, "r2SCAN": 0.58, "r2SCAN_in_the_large_cell": 0.61}, "below_conduction_band_in_HSE06_eV": 1.06}], "levels_of_metastable_charges_between": [{"transition": "(+8/+7)", "above_valence_band_eV": {"HSE06": 0.62}, "below_conduction_band_in_HSE06_eV": 1.98}, {"transition": "(+7/+6)", "above_valence_band_eV": {"HSE06": 0.08, "r2SCAN": -0.74}, "below_conduction_band_in_HSE06_eV": 2.52}, {"transition": "(+6/+5)", "above_valence_band_eV": {"HSE06": 1.06, "r2SCAN": -0.02}, "below_conduction_band_in_HSE06_eV": 1.54}], "parts_alone": {"C_O": {"stable_charges_in_HSE06": [6, 4, 2], "charge_transition_levels": [{"transition": "(+6/+4)", "above_valence_band_eV": {"HSE06": 1.34, "PBE0": 1.72, "r2SCAN": 0.39, "r2SCAN_in_the_large_cell": 0.41}, "below_conduction_band_in_HSE06_eV": 1.26}, {"transition": "(+4/+2)", "above_valence_band_eV": {"HSE06": 2.24, "PBE0": 2.63, "r2SCAN": 1.45}, "below_conduction_band_in_HSE06_eV": 0.36}], "levels_of_metastable_charges_between": [{"transition": "(+6/+5)", "above_valence_band_eV": {"HSE06": 1.45, "PBE0": 1.84, "r2SCAN": 0.59, "r2SCAN_in_the_large_cell": 0.53}, "below_conduction_band_in_HSE06_eV": 1.16}, {"transition": "(+5/+4)", "above_valence_band_eV": {"HSE06": 1.24, "PBE0": 1.6, "r2SCAN": 0.19, "r2SCAN_in_the_large_cell": 0.3}, "below_conduction_band_in_HSE06_eV": 1.36}, {"transition": "(+3/+2)", "above_valence_band_eV": {"HSE06": 1.51, "r2SCAN": 0.74}, "below_conduction_band_in_HSE06_eV": 1.1}], "levels_at_or_just_beyond_an_edge_in_HSE06": [{"transition": "(+2/-1)", "above_valence_band_eV": {"HSE06": 2.73, "PBE0": 3.11, "r2SCAN": 1.87}, "below_conduction_band_in_HSE06_eV": -0.13, "below_conduction_band_in_PBE0_eV": 0.19}]}}, "states": [{"method": "HSE06", "charge": 8, "stable_for_fermi_levels_eV": [0.0, 0.35], "net_spin_μB": 0, "structure": "One O lies between the sites, with 2 C at 1.26 to 2.42 Å, 3 O at 2.15 to 2.72 Å and 2 In at 2.19 to 2.32 Å. One C lies between the sites, with 2 O at 1.38 to 1.41 Å, 1 C at 1.46 Å and 1 In at 2.19 Å. One C lies between the sites, with 2 O at 1.26 to 1.28 Å and 1 C at 1.46 Å. A 4-fold site of O is empty, 1.54 Å from the O, 3.21 Å from the C and 1.99 Å from the C. A 4-fold site of O is empty, 5.02 Å from the O, 3.09 Å from the C and 4.40 Å from the C. A 4-fold site of O is empty, 3.75 Å from the O, 2.71 Å from the C and 2.72 Å from the C. Of the host's other atoms, these have drawn together: In–In from 3.86 to 3.24 Å, In–O from 4.03 to 2.14 Å and In–In from 3.84 to 3.17 Å. Of the host's other atoms, these have drawn apart: In–O from 2.18 to 2.92 Å, In–O from 2.18 to 3.08 Å, In–O from 2.18 to 3.32 Å, In–O from 2.14 to 2.96 Å and O–In from 2.14 to 2.97 Å, and 2 more pairs.", "energy_eV": {"HSE06": 627.254}, "of_which_Kumagai_Oba_correction_eV": 8.489, "nearest_atoms": ["O -1.63 0.85 -0.28", "C 0.40 -0.28 -0.96", "C -0.93 -0.19 -0.35", "O -1.53 -1.29 -0.05", "O 1.08 -1.39 -0.51", "O 1.20 0.88 -0.86", "O 0.30 0.83 1.61", "In -0.37 2.49 0.44", "In -0.37 -0.32 -3.01", "In -0.29 -3.08 -0.17", "In 4.75 -0.37 -2.49", "In -3.60 -0.30 0.11", "In 2.10 0.06 1.00", "In 2.16 2.04 -2.61", "In -3.07 2.02 2.79", "In -0.43 -0.19 3.16", "In 4.87 2.44 -0.10", "O 3.28 3.23 -1.33", "In 2.42 -2.71 2.90", "O 5.90 1.07 -1.42", "O -4.39 1.17 1.36", "O 1.02 -1.37 3.97", "O -1.84 3.34 1.70", "O 3.69 1.07 -3.65", "O -1.28 3.42 -1.12", "O 3.34 -1.46 1.32"], "next_state_found": {"method": "HSE06", "higher_by_eV": {"HSE06": 0.94}, "net_spin_μB": 0, "structure": "One O lies between the sites, with 1 C at 1.29 Å, 1 O at 2.16 Å and 2 In at 2.20 to 2.26 Å. One O lies between the sites, with 1 C at 1.26 Å, 2 O at 2.15 to 2.66 Å and 2 In at 2.19 to 2.42 Å. One C lies between the sites, with 2 O at 1.25 to 1.29 Å and 1 In at 2.15 Å. One C lies between the sites, with 2 O at 1.26 to 1.28 Å and 1 In at 2.16 Å. A 4-fold site of O is empty, 2.61 Å from the O, 5.88 Å from the O and 2.17 Å from the C. A 4-fold site of O is empty, 1.83 Å from the O, 2.18 Å from the O and 2.55 Å from the C. A 4-fold site of O is empty, 1.05 Å from the O, 4.73 Å from the O and 1.68 Å from the C. A 4-fold site of O is empty, 4.75 Å from the O, 1.36 Å from the O and 5.59 Å from the C. Of the host's other atoms, these have drawn apart: In–O from 2.21 to 2.89 Å."}}, {"method": "HSE06", "charge": 7, "stable_for_fermi_levels_eV": null, "net_spin_μB": 1, "structure": "One O lies between the sites, with 2 C at 1.26 to 2.41 Å, 1 O at 2.16 Å and 2 In at 2.19 to 2.32 Å. One C lies between the sites, with 2 O at 1.39 to 1.40 Å, 1 C at 1.45 Å and 1 In at 2.16 Å. One C lies between the sites, with 2 O at 1.26 to 1.28 Å and 1 C at 1.45 Å. A 4-fold site of O is empty, 1.15 Å from the O, 3.11 Å from the C and 1.90 Å from the C. A 4-fold site of O is empty, 5.10 Å from the O, 3.21 Å from the C and 4.50 Å from the C. A 4-fold site of O is empty, 3.57 Å from the O, 2.76 Å from the C and 2.71 Å from the C. Of the host's other atoms, these have drawn apart: In–O from 2.18 to 3.02 Å, In–O from 2.18 to 3.28 Å, O–In from 2.14 to 3.01 Å and In–O from 2.23 to 3.02 Å. Its largest moments, in μB, are 0.40 on In and 0.10 on O.", "energy_eV": {"HSE06": 627.877}, "of_which_Kumagai_Oba_correction_eV": 6.699}, {"method": "HSE06", "charge": 6, "stable_for_fermi_levels_eV": [0.35, 0.49], "net_spin_μB": 0, "structure": "One O lies between the sites, with 2 C at 1.30 to 2.32 Å, 2 In at 2.20 to 2.28 Å and 3 O at 2.24 to 2.77 Å. One O lies between the sites, with 2 C at 1.32 to 2.37 Å, 2 In at 2.16 to 2.33 Å and 1 O at 2.24 Å. One C lies between the sites, with 1 C at 1.37 Å, 1 O at 1.41 Å and 2 In at 2.08 to 2.31 Å. One C lies between the sites, with 2 O at 1.30 to 1.32 Å and 1 C at 1.37 Å. A 4-fold site of O is empty, 2.38 Å from the O, 1.14 Å from the O and 3.28 Å from the C. A 4-fold site of O is empty, 2.36 Å from the O, 2.06 Å from the O and 2.06 Å from the C. A 4-fold site of O is empty, 3.55 Å from the O, 2.50 Å from the O and 1.90 Å from the C. A 4-fold site of O is empty, 1.26 Å from the O, 3.19 Å from the O and 2.49 Å from the C. Of the host's other atoms, these have drawn apart: In–O from 2.18 to 2.99 Å.", "energy_eV": {"HSE06": 627.961}, "of_which_Kumagai_Oba_correction_eV": 5.131, "nearest_atoms": ["O -0.02 -0.98 0.97", "O -0.88 0.86 0.05", "C 0.85 -0.31 -1.06", "C -0.03 -0.14 -0.02", "O 1.67 -1.45 -0.97", "In 0.20 0.24 -2.95", "In -2.93 0.19 0.03", "In 0.25 0.17 2.83", "In 0.37 -2.92 -0.17", "In 0.22 2.88 0.42", "In 2.67 0.37 0.19", "In -2.35 -2.15 -2.64", "In -2.44 2.44 2.68", "In 2.96 -2.21 2.78", "In 2.95 2.52 -2.77", "O -3.67 -1.32 -1.19", "O 3.79 -0.90 1.26", "O 3.81 1.26 -1.19", "O 1.46 1.50 1.52", "O -1.16 -3.46 -1.50", "O -3.79 1.63 1.25", "O -1.26 3.78 1.57", "O -0.81 1.62 3.79", "O 1.63 -0.90 3.88", "O -0.75 -3.63 1.31", "O -0.62 3.70 -1.23"], "next_state_found": {"method": "HSE06", "higher_by_eV": {"HSE06": 0.29}, "net_spin_μB": 0, "structure": "One O lies between the sites, with 2 C at 1.26 to 2.39 Å, 2 O at 2.16 to 2.75 Å and 2 In at 2.21 to 2.29 Å. One C lies between the sites, with 2 O at 1.39 Å, 1 C at 1.44 Å and 1 In at 2.16 Å. One C lies between the sites, with 2 O at 1.26 to 1.28 Å and 1 C at 1.44 Å. A 4-fold site of O is empty, 1.11 Å from the O, 3.06 Å from the C and 1.87 Å from the C. A 4-fold site of O is empty, 5.14 Å from the O, 3.25 Å from the C and 4.54 Å from the C. A 4-fold site of O is empty, 3.57 Å from the O, 2.76 Å from the C and 2.71 Å from the C. Of the host's other atoms, these have drawn together: In–In from 3.86 to 3.02 Å. Of the host's other atoms, these have drawn apart: In–O from 2.18 to 2.99 Å, In–O from 2.18 to 3.32 Å, O–In from 2.14 to 3.02 Å and In–O from 2.23 to 3.05 Å."}}, {"method": "HSE06", "charge": 5, "stable_for_fermi_levels_eV": null, "net_spin_μB": 1, "structure": "One C lies between the sites, with 1 C at 1.39 Å, 2 In at 2.10 to 2.18 Å and 2 O at 2.33 to 2.38 Å. One C lies between the sites, with 2 O at 1.29 to 1.30 Å and 1 C at 1.39 Å. A 4-fold site of O is empty, 1.90 Å from the C and 2.76 Å from the C. A 4-fold site of O is empty, 1.23 Å from the C and 2.25 Å from the C. The two empty sites are 2.83 Å apart. Those two atoms are 1.39 Å apart. Of the host's other atoms, these have drawn apart: In–O from 2.18 to 3.02 Å and In–O from 2.23 to 2.99 Å. Its largest moments, in μB, are 0.73 on C.", "energy_eV": {"HSE06": 629.024}, "of_which_Kumagai_Oba_correction_eV": 3.528}, {"method": "HSE06", "charge": 4, "stable_for_fermi_levels_eV": [0.49, 1.54], "net_spin_μB": 0, "structure": "One C lies 0.89 Å from a 4-fold site of O, with 1 C at 1.38 Å, 3 In at 2.12 to 2.27 Å and 2 O at 2.38 to 2.39 Å. One C lies between the sites, with 2 O at 1.32 to 1.33 Å and 1 C at 1.38 Å. A 4-fold site of O is empty, 2.42 Å from the C and 2.84 Å from the C. Those two atoms are 1.38 Å apart.", "energy_eV": {"HSE06": 628.932}, "of_which_Kumagai_Oba_correction_eV": 2.278, "nearest_atoms": ["C 0.03 -0.91 -0.01", "C -1.03 -0.29 -0.64", "O -1.63 -0.77 -1.72", "O -1.64 0.80 -0.20", "In -0.38 -0.24 1.96", "In 1.85 -0.27 -1.13", "In -0.28 -2.82 -1.20", "In 2.24 2.90 1.70", "In -0.42 2.59 -0.79", "O 0.98 3.76 0.21", "In -3.63 -0.09 -0.98", "O 3.06 1.17 2.45", "O 0.63 1.34 -2.09", "O 0.96 -1.52 -2.62", "In -0.33 -0.11 -3.60"], "next_state_found": {"method": "HSE06", "higher_by_eV": {"HSE06": 0.27}, "net_spin_μB": 0, "structure": "One C lies 0.42 Å from a 4-fold site of O, with 1 C at 1.37 Å, 4 In at 2.17 to 2.74 Å and 2 O at 2.36 to 2.37 Å. One C lies between the sites, with 2 O at 1.32 to 1.33 Å, 1 C at 1.37 Å and 1 In at 2.60 Å. A 4-fold site of O is empty, 2.59 Å from the C and 2.84 Å from the C. Those two atoms are 1.37 Å apart. Of the host's other atoms, these have drawn apart: O–In from 2.21 to 3.10 Å."}}, {"method": "HSE06", "charge": 2, "stable_for_fermi_levels_eV": [1.54, 2.6], "net_spin_μB": 0, "structure": "One C lies 0.95 Å from a 4-fold site of O, with 1 C at 1.25 Å, 3 In at 2.27 to 2.72 Å and 2 O at 2.84 to 2.86 Å. One C lies 0.94 Å from a 4-fold site of O, with 1 C at 1.25 Å, 3 In at 2.27 to 2.71 Å and 2 O at 2.84 to 2.86 Å. Those two atoms are 1.25 Å apart.", "energy_eV": {"HSE06": 632.022}, "of_which_Kumagai_Oba_correction_eV": 0.594, "nearest_atoms": ["C 0.24 0.58 0.00", "C -0.24 -0.58 0.00", "In 0.00 0.00 -2.19", "In 0.06 -2.59 1.15", "In -0.05 2.59 1.15", "In -2.63 -0.25 1.23", "In 2.64 0.25 1.23", "O -1.47 1.23 2.17", "O 1.48 -1.23 2.17", "O -1.35 -1.54 2.45", "O 1.36 1.54 2.45"]}], "search": {"charges_tried": [-6, -5, -4, -3, -2, -1, 0, 1, 2, 3, 4, 5, 6, 7, 8], "r2SCAN_relaxations_in_the_small_cell": 839, "r2SCAN_relaxations_in_the_main_cell": 79, "HSE06_relaxations": 23}, "host_crystal": {"lattice": "relaxed in r²SCAN", "primitive_cell_Å": ["5.0785 5.0785 5.0785", "5.0785 -5.0785 -5.0785", "-5.0785 5.0785 -5.0785"], "atoms_Å": ["In 0.0000 0.0000 0.0000", "In 0.0000 5.0785 0.0000", "In 0.0000 0.0000 -5.0785", "In 5.0785 0.0000 0.0000", "In -2.1945 5.0785 -2.5393", "In 7.2731 0.0000 -2.5393", "In 2.1945 0.0000 -2.5393", "In 2.8840 5.0785 -2.5393", "In 2.5393 2.8840 0.0000", "In 2.5393 2.1945 -5.0785", "In 7.6178 2.1945 0.0000", "In -2.5393 2.8840 -5.0785", "In 0.0000 2.5393 -7.2731", "In 5.0785 2.5393 2.1945", "In 5.0785 2.5393 -2.8840", "In 0.0000 2.5393 -2.1945", "O 0.9685 1.4232 -3.7361", "O 4.1100 3.6553 -1.3424", "O -0.9685 3.6553 -3.7361", "O 6.0471 1.4232 -1.3424", "O 0.9685 8.7339 -1.3424", "O 4.1100 -3.6553 -3.7361", "O -0.9685 6.5017 -1.3424", "O 6.0471 -1.4232 -3.7361", "O 1.3424 6.0471 -3.6553", "O 3.7361 -0.9685 -1.4232", "O 1.3424 4.1100 -1.4232", "O 3.7361 0.9685 -3.6553", "O 3.7361 6.0471 3.6553", "O 1.3424 -0.9685 -8.7339", "O 3.7361 4.1100 1.4232", "O 1.3424 0.9685 -6.5017", "O 1.4232 6.4210 0.9685", "O 3.6553 -1.3424 -6.0471", "O 3.6553 6.4210 -0.9685", "O 1.4232 -1.3424 -4.1100", "O 3.6553 3.7361 -4.1100", "O 1.4232 1.3424 -0.9685", "O 1.4232 3.7361 -6.0471", "O 3.6553 1.3424 0.9685"], "static_permittivity_in_r2SCAN_xx_yy_zz": [10.5, 10.5, 10.5], "supercells": {"small": {"atoms": 80, "nearest_image_Å": 10.2}, "main": {"atoms": 160, "nearest_image_Å": 14.4, "matrix": [[-1, 1, 0], [-1, -1, -2], [-1, -2, -1]], "k_point": [-0.02, 0.52, -0.25]}, "large": {"atoms": 320, "nearest_image_Å": 17.6}}}, "notes_on_the_results": {"notes_with_values_in_HSE06_unless_they_name_another_method": ["C_O–C_O(+8) was, in r²SCAN, 1.04 eV lower with its parts further apart, which isn't counted.", "C_O–C_O(+8) has a charge correction of 8.5 eV, so its energy is less sure.", "C_O–C_O(+8) fits a point charge poorly, so its correction may be off by 0.4 eV, by a rough estimate.", "C_O–C_O(+6) moves, in r²SCAN, by -0.41 eV in the large cell, so its energy isn't converged with the size.", "C_O–C_O(+6) has a charge correction of 5.1 eV, so its energy is less sure.", "C_O–C_O(+6) fits a point charge poorly, so its correction may be off by 0.2 eV, by a rough estimate.", "C_O–C_O(+7) has a state in which atoms of the host have joined or left their sites, which isn't counted, whether the host or a guest holds the further holes. It would lie under the less positive charges for a Fermi level below 0.74 eV.", "C_O(+6) moves, in r²SCAN, by -0.20 eV in the large cell, so its energy isn't converged with the size.", "C_O(+6) has a charge correction of 5.0 eV, so its energy is less sure.", "C_O(+6) fits a point charge poorly, so its correction may be off by 0.3 eV, by a rough estimate.", "C_O(+4) has a state in which atoms of the host have joined or left their sites, which isn't counted, whether the host or a guest holds the further holes. It would lie under the less positive charges for a Fermi level below 2.35 eV. The state that is given lies 0.23 eV above it.", "The search of C_O–C_O went no further than +8, its own limit, though its parts alone reach +12 in all, so near the valence band a level may be missing and the binding too weak.", "In HSE06 the host traps a hole by itself, 0.11 eV from the band's edge, so a further one that a defect holds no more than 0.05 eV deeper isn't counted."]}, "run_times": ["search of many r²SCAN relaxations, four at a time, in the small cell, 17 runs (80 atoms): 568 to 2,122 s each on 16 vCPUs (AMD EPYC).", "r²SCAN relaxation, in the main cell, 88 runs: 64 to 523 s each on 8 vCPUs (AMD EPYC, Intel Xeon).", "HSE06 band edges, in the primitive cell (40 atoms): 15 s on 32 vCPUs (AMD EPYC).", "r²SCAN band edges, in the primitive cell, 2 runs (40 atoms): 7 to 12 s each on 32 vCPUs (AMD EPYC).", "HSE06 relaxation, in the main cell, 24 runs: 6 to 23 s each on one H100.", "r²SCAN relaxation, in the large cell: 54 s on 32 vCPUs (AMD EPYC).", "r²SCAN relaxation, in the large cell, 4 runs: 7 to 9 s each on one H100.", "PBE0 relaxation, in the main cell, 5 runs: 6 to 7 s each on one H100.", "PBE0 band edges, in the primitive cell (40 atoms): 12 s on 32 vCPUs (AMD EPYC)."]}